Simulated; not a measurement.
{"series": "Mn (in place of Cu) paired with another guest in Cu", "what_changes": "the other guest", "about": "These values are gathered from the members' own records, and the series may have further members that aren't given here. A pair of members is compared in the methods that have both. The methods disagree on it if two put it in opposite orders, each by more than any stated margin, and it's otherwise too close to tell if one is within that margin. Signs are counted likewise. A percentage is null where the mean size is within the margin. Agreement between methods doesn't show that they're right.", "quantities": [{"quantity": "the greatest binding energy among the forms calculated, positive where the two attract, in eV", "methods_and_checks": ["Plane-wave PAW DFT in VASP 6.6.1, at 0 K and with no zero-point energy, in one periodic supercell of the ideal crystal. The learned potential PET-MAD proposed starts, and r²SCAN relaxed them. PBEsol and RPBE are single points on those structures, scaled to each one's own volume, and might themselves prefer others. All three share r²SCAN's corrections for a denser k-mesh and for elastic images. Against five measured pairs of substitutional metals in Cu and Ag, r²SCAN's mean error is 0.03 eV (29%), and it missed our mark on their differences, so close members may be out of order. It binds six measured pairs with interstitial guests in Nb and Ta 8 to 80% too weakly, which met our mark for two interstitials, and missed it for an interstitial with a substitutional guest. Compounds haven't been checked. In three tests in Al and Cu, a larger cell moved r²SCAN's values by 0.001 to 0.08 eV (2 to 60%)."], "members": [{"member": "Al (in place of Cu)", "note": "r²SCAN's are 3.56 Å apart.", "r²SCAN": 0.022, "PBEsol": 0.02, "RPBE": 0.021}, {"member": "B (between the sites)", "note": "r²SCAN's are 2.06 Å apart. Its own record lists doubts.", "r²SCAN": -0.009, "PBEsol": 0.184, "RPBE": 0.119}, {"member": "C (between the sites)", "note": "r²SCAN's are 1.86 Å apart.", "r²SCAN": 0.386, "PBEsol": 0.713, "RPBE": 0.55}, {"member": "Cl (in place of Cu)", "note": "r²SCAN's are 2.45 Å apart.", "r²SCAN": 0.074, "PBEsol": 0.062, "RPBE": 0.069}, {"member": "Co (in place of Cu)", "note": "r²SCAN's are 2.56 Å apart. Its own record lists doubts.", "r²SCAN": 0.046, "PBEsol": 0.189, "RPBE": 0.152}, {"member": "F (in place of Cu)", "note": "r²SCAN's are 2.01 Å apart.", "r²SCAN": 0.316, "PBEsol": 0.24, "RPBE": 0.28}, {"member": "H (between the sites)", "note": "r²SCAN's are 1.93 Å apart.", "r²SCAN": 0.013, "PBEsol": 0.05, "RPBE": 0.044}, {"member": "Mn (in place of Cu)", "note": "r²SCAN's are 3.55 Å apart.", "r²SCAN": 0.04, "PBEsol": 0.093, "RPBE": 0.042}, {"member": "N (between the sites)", "note": "r²SCAN's are 1.85 Å apart.", "r²SCAN": 0.574, "PBEsol": 0.801, "RPBE": 0.664}, {"member": "O (between the sites)", "note": "r²SCAN's are 1.90 Å apart.", "r²SCAN": 0.478, "PBEsol": 0.531, "RPBE": 0.485}, {"member": "P (in place of Cu)", "note": "r²SCAN's are 2.56 Å apart.", "r²SCAN": 0.073, "PBEsol": 0.115, "RPBE": 0.104}, {"member": "Ru (in place of Cu)", "note": "r²SCAN's are 2.50 Å apart.", "r²SCAN": 0.209, "PBEsol": 0.281, "RPBE": 0.246}, {"member": "S (in place of Cu)", "note": "r²SCAN's are 2.50 Å apart.", "r²SCAN": 0.107, "PBEsol": 0.115, "RPBE": 0.114}, {"member": "Si (in place of Cu)", "note": "r²SCAN's are 4.40 Å apart.", "r²SCAN": 0.0, "PBEsol": 0.048, "RPBE": 0.042}, {"member": "Ti (in place of Cu)", "note": "r²SCAN's are 3.56 Å apart.", "r²SCAN": 0.039, "PBEsol": 0.044, "RPBE": 0.044}], "agreement": {"margin": 0.02, "all methods": {"on_each_member's_sign": {"agree": 11, "disagree": 0, "too_close_to_tell": 4}, "on_each_pair's_order": {"agree": 73, "disagree": 14, "too_close_to_tell": 18}}, "PBEsol against r²SCAN": {"on_each_member's_sign": {"agree": 11, "disagree": 0, "too_close_to_tell": 4}, "on_each_pair's_order": {"agree": 75, "disagree": 14, "too_close_to_tell": 16}, "mean_difference": 0.0745, "mean_absolute_difference_as_percent_of_the_mean_size": 54.4, "mean_absolute_difference_in_changes_between_members_as_percent_of_their_mean_size": 56.4}, "RPBE against r²SCAN": {"on_each_member's_sign": {"agree": 12, "disagree": 0, "too_close_to_tell": 3}, "on_each_pair's_order": {"agree": 79, "disagree": 10, "too_close_to_tell": 16}, "mean_difference": 0.0405, "mean_absolute_difference_as_percent_of_the_mean_size": 29.0, "mean_absolute_difference_in_changes_between_members_as_percent_of_their_mean_size": 30.8}}}, {"quantity": "the binding energy of the closest form calculated (r²SCAN's lowest of any within 0.15 Å of the least distance), positive where the two attract, in eV", "methods_and_checks": ["Plane-wave PAW DFT in VASP 6.6.1, at 0 K and with no zero-point energy, in one periodic supercell of the ideal crystal. The learned potential PET-MAD proposed starts, and r²SCAN relaxed them. PBEsol and RPBE are single points on those structures, scaled to each one's own volume, and might themselves prefer others. All three share r²SCAN's corrections for a denser k-mesh and for elastic images. Against five measured pairs of substitutional metals in Cu and Ag, r²SCAN's mean error is 0.03 eV (29%), and it missed our mark on their differences, so close members may be out of order. It binds six measured pairs with interstitial guests in Nb and Ta 8 to 80% too weakly, which met our mark for two interstitials, and missed it for an interstitial with a substitutional guest. Compounds haven't been checked. In three tests in Al and Cu, a larger cell moved r²SCAN's values by 0.001 to 0.08 eV (2 to 60%)."], "members": [{"member": "Al (in place of Cu)", "note": "r²SCAN's are 2.65 Å apart.", "r²SCAN": -0.088, "PBEsol": -0.047, "RPBE": -0.043}, {"member": "B (between the sites)", "note": "r²SCAN's are 2.06 Å apart. Its own record lists doubts.", "r²SCAN": -0.009, "PBEsol": 0.184, "RPBE": 0.119}, {"member": "C (between the sites)", "note": "r²SCAN's are 1.86 Å apart.", "r²SCAN": 0.386, "PBEsol": 0.713, "RPBE": 0.55}, {"member": "Cl (in place of Cu)", "note": "r²SCAN's are 2.45 Å apart.", "r²SCAN": 0.074, "PBEsol": 0.062, "RPBE": 0.069}, {"member": "Co (in place of Cu)", "note": "r²SCAN's are 2.56 Å apart. Its own record lists doubts.", "r²SCAN": 0.046, "PBEsol": 0.189, "RPBE": 0.152}, {"member": "F (in place of Cu)", "note": "r²SCAN's are 2.01 Å apart.", "r²SCAN": 0.316, "PBEsol": 0.24, "RPBE": 0.28}, {"member": "H (between the sites)", "note": "r²SCAN's are 1.93 Å apart.", "r²SCAN": 0.013, "PBEsol": 0.05, "RPBE": 0.044}, {"member": "Mn (in place of Cu)", "note": "r²SCAN's are 2.58 Å apart.", "r²SCAN": -0.014, "PBEsol": 0.093, "RPBE": 0.034}, {"member": "N (between the sites)", "note": "r²SCAN's are 1.85 Å apart.", "r²SCAN": 0.574, "PBEsol": 0.801, "RPBE": 0.664}, {"member": "O (between the sites)", "note": "r²SCAN's are 1.90 Å apart.", "r²SCAN": 0.478, "PBEsol": 0.531, "RPBE": 0.485}, {"member": "P (in place of Cu)", "note": "r²SCAN's are 2.56 Å apart.", "r²SCAN": 0.073, "PBEsol": 0.115, "RPBE": 0.104}, {"member": "Ru (in place of Cu)", "note": "r²SCAN's are 2.50 Å apart.", "r²SCAN": 0.209, "PBEsol": 0.281, "RPBE": 0.246}, {"member": "S (in place of Cu)", "note": "r²SCAN's are 2.50 Å apart.", "r²SCAN": 0.107, "PBEsol": 0.115, "RPBE": 0.114}, {"member": "Si (in place of Cu)", "note": "r²SCAN's are 2.60 Å apart.", "r²SCAN": -0.011, "PBEsol": 0.048, "RPBE": 0.042}, {"member": "Ti (in place of Cu)", "note": "r²SCAN's are 2.67 Å apart.", "r²SCAN": -0.09, "PBEsol": -0.006, "RPBE": -0.014}], "agreement": {"margin": 0.02, "all methods": {"on_each_member's_sign": {"agree": 10, "disagree": 0, "too_close_to_tell": 5}, "on_each_pair's_order": {"agree": 84, "disagree": 11, "too_close_to_tell": 10}}, "PBEsol against r²SCAN": {"on_each_member's_sign": {"agree": 10, "disagree": 0, "too_close_to_tell": 5}, "on_each_pair's_order": {"agree": 84, "disagree": 11, "too_close_to_tell": 10}, "mean_difference": 0.087, "mean_absolute_difference_as_percent_of_the_mean_size": 59.5, "mean_absolute_difference_in_changes_between_members_as_percent_of_their_mean_size": 48.3}, "RPBE against r²SCAN": {"on_each_member's_sign": {"agree": 10, "disagree": 0, "too_close_to_tell": 5}, "on_each_pair's_order": {"agree": 89, "disagree": 6, "too_close_to_tell": 10}, "mean_difference": 0.0521, "mean_absolute_difference_as_percent_of_the_mean_size": 34.7, "mean_absolute_difference_in_changes_between_members_as_percent_of_their_mean_size": 26.3}}}]}